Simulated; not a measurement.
{"film": "amorphous InGaZnO₄", "defect": "one N in place of an O", "series": "N atoms in place of O in amorphous InGaZnO₄, from site to site", "method": "Plane-wave PAW DFT in our DFT code, at the one k-point (¼, ¼, ¼) and at the film's own fixed lattice. r²SCAN found the structures, with the middle of a smooth cutoff at 330 eV in the searches and then at 540 eV. HSE06, DD-PBE0 and HISS are single points at those structures, at 510 eV. DD-PBE0 has 1/ε∞ = 0.276 of exact exchange, by the film's calculated ε∞, and HISS is a double range-separated hybrid. An even number of electrons was relaxed without spin, and then tested for a lower magnetic state in r²SCAN, but not in the hybrids. \"HSE06, relaxed\" is no single point, but has each structure converged again in HSE06. At each charge DFT relaxed starting structures about the site. Where a first round of those gave a form of the wanted sort, with an even number of electrons, a learned potential proposed more. The lowest form of that sort was taken, which needn't be the lowest in the cell. Where hops were searched, it then settled, step by step, into any lower minimum that it reaches with its charge kept, either over less than 0.2 eV or, if that minimum is no hop away, by a way no higher than its lowest hop. The film wasn't annealed about it. At −1 it's the ion N³⁻ at the chosen O's site, or within 2.5 Å of it. At 0 that N has one hole, and at +1 it's bonded to a neighbouring O, wherever the two then lie. A lone N with two holes, or one that is bonded to several O, wasn't searched. A single hole counts as trapped if two atoms have at least 0.45 of its spin in r²SCAN, by Hirshfeld's moments. r²SCAN tends to spread a hole, and to distort the film too little about it. It may find none where a hybrid would, and the hybrids' single points may bind one too weakly. That, or a missed form, would make the correlation energy U too low. A formation energy has the Fermi level at the same method's conduction edge, counts N from ½N₂ and O from ½O₂ at rest, and has Kumagai and Oba's correction for a charge's images. A level (q/q′) is the Fermi level at which those charges' lowest forms tie. Unless they say otherwise, levels are counted from the same method's conduction edge in the perfect cell, with its atoms at rest, so a positive one is in the band. The valence edge is that cell's highest filled level, and a level under it means that the holes would rather be in the band. Two charges' forms may lie at different places, and what is calculated from both then includes the energy of that move. The edges are from a 2×2×2 mesh through Γ. Electrons that spread over more than a quarter of the atoms are the band's, and give no value. Atoms' charges and spins, lengths and harmonic wavenumbers are r²SCAN's, the last with all but the defect's own atoms held. A free energy adds the ideal gases, those atoms' modes and an O₂'s spin states, less the chosen O's three modes for each O of the film that those atoms include or replace, and no other change in the film's vibrations or edges. To see whether the glass itself had relaxed, each of r²SCAN's forms was undone and relaxed, which can miss a gain. A form one hop away wasn't, and may include one. It's the end of a hop that was recorded, and others may end lower. In, Ga and Zn count as bonded to O, F or N within 2.65, 2.35 and 2.5 Å, and to Cl within 0.35 more. Two anions are bonded within 2.1 Å, or 2.3 with Cl. A metal's count of O leaves out an added O₂. Its bond to O is broken or made if it passes that length by 0.15 Å on both sides. Coordinates are in Å from the middle of the defect's anions, or from the O that has most of a lone hole, as are a form's distances to the chosen site and to other forms. The film's change leaves out any atom that is added or taken out, with its bonds.", "film's_making": "The film is modelled by 8 cubic, periodic and stoichiometric cells of 168 atoms, with no surface and no hydrogen of their own. A learned potential cooled each from a melt, at 10 K/ps from 1,900 to 700 K, at no pressure. r²SCAN relaxed the cells to zero pressure, though a cube keeps a shear stress of about 1 GPa, and aged them: it put a vacancy (neutral, and +2) or a proton at each O, or a hydride beside each metal atom, relaxed, undid that and relaxed again, and kept any form that was over 0.04 eV lower with no O–O or metal–metal bond. A wider search can still find lower ones. A sputtered or ALD film isn't made so, and its structure may differ.", "known_errors": "At 30 sites of ten such defects in three compositions, r²SCAN's search was repeated with up to twice the starts and other random shakes. Of their 55 forms, 51 kept their energy within 0.05 eV. The other four differed by 0.3 to 0.5 eV (20 to 35% of r²SCAN's mean gap), two each way, so a search can miss a lower form. In cells four times as large, relaxed again in r²SCAN at the lower cutoff and with no new search, 55 formation energies moved by 0.13 eV, and 39 levels by 0.12 (root mean squares; both about 9% of that gap). Those of charged added O, of two holes and of two trapped electrons moved by up to 0.5. At the same structures, 16 r²SCAN levels differed in VASP by 0.04 eV, and 47 formation energies by 0.08 (root mean squares; 3 and 6% of that gap). From each method's conduction edge, 27 two-electron levels of added O, and of N, F or Cl in an O's place, lay on average 0.60 eV higher in r²SCAN than in the RPA with G₀W₀'s edge, and 0.42 higher in HSE06 (20 and 14% of G₀W₀'s gap). DD-PBE0's and HISS's differed from the RPA's by 2 and 4% of it (root mean squares).", "lab_check": "No energy or level of this defect in an amorphous film was compared with a measurement, so those and their trends with composition are unchecked. In crystals, the enthalpies of making Zn₃N₂, GaN and InN from their metals' oxides and N₂, with O₂ given off, were compared with measured ones, at 298 K and with r²SCAN's harmonic modes. HSE06's were 8% too low (0.39 eV for each N; a root mean square), which misses our bar of 0.2 eV, DD-PBE0's 8%, r²SCAN's 6% and HISS's 3%. HSE06's changes between metals were off by 22% of the measured changes, within our bar of 50%. In crystalline ZnO, the (0/−1) level's depth under the conduction edge was compared with a measured optical threshold. HSE06's was 45% too shallow (0.95 eV), which misses our bar of 0.3 eV, r²SCAN's 72%, DD-PBE0's 30% and HISS's 27%, though a threshold can overstate a level's depth. There HSE06 puts most of the neutral form's hole on N, as is observed. The level's change between oxides is unchecked. HSE06's gap of amorphous InGaZnO₄ is 21% under measured ones, and DD-PBE0's and HISS's are 8 to 9% over.", "cell": {"atoms": "In24 Ga24 Zn24 O96", "side_Å": 12.96, "film's_density_g/cm³": 5.84}, "site": "cell 4, site 136 (In3Ga), an O that was chosen at random, apart from its cell's others", "that_O_in_the_perfect_film": {"its_metals_(and_how_many_O_each_has)": "Ga at 2.02 Å (6 O), In at 2.11 Å (4 O), In at 2.16 Å (5 O), In at 2.29 Å (6 O)", "Bader_charge_e": -1.3, "electron's_potential_energy_over_the_mean_at_O_eV": 0.02, "atoms_within_3.5_Å_of_it_xyz": "O 0.00 0.00 0.00; Ga 0.51 1.94 0.24; In 0.33 -0.48 -2.03; In 1.10 -0.79 1.69; In -2.01 0.07 1.11; O -0.51 2.33 -1.33; O 1.47 1.29 1.91; O -1.28 2.07 1.27; O -0.79 -0.93 2.51; O 2.20 -1.17 -1.63; O 2.28 1.84 -0.87; O -3.02 0.54 -0.70; O -1.12 -1.83 -2.44; Ga -2.33 2.06 -1.42; O 2.09 -2.59 1.06"}, "cell's_gap_eV": {"r²SCAN": 1.54, "HSE06": 2.65, "DD-PBE0": 3.6, "HISS": 3.55, "HSE06, relaxed": 2.73}, "calculated_static_permittivity_in_the_correction": 13.1, "charges": [{"charge": "+1", "starting_structures": "33", "it_is": "N bonded to an O", "bonds": ["O–N at 1.501 Å"], "its_anions": [{"atom": "O", "its_metals_(and_how_many_O_each_has)": "Ga at 1.85 Å (4 O), Zn at 2.26 Å (5 O)", "Bader_charge_e": -0.89}, {"atom": "N", "its_metals_(and_how_many_O_each_has)": "In at 2.16 Å (4 O), Zn at 2.20 Å (4 O), In at 2.27 Å (4 O)", "Bader_charge_e": -0.81}], "from_the_chosen_site_Å": 3.06, "film's_change": {"furthest_move": "O by 1.68 Å", "move_over_0.5_Å": "5 O, 1 Ga, 1 In and 1 Zn", "bonds_broken": "1 In–O and 3 Ga–O", "bonds_made": "2 In–O, 1 Ga–O and 2 Zn–O"}, "atoms_within_3.5_Å_xyz": "O -0.38 0.62 -0.18; N 0.38 -0.62 0.18; Ga 0.57 2.07 0.47; Zn -1.51 -1.75 0.09; In 0.62 -0.54 2.33; Zn -0.58 0.52 -2.43; In 2.45 -0.67 -0.74; O -1.59 -1.15 -1.90; O 2.33 1.69 -0.03; O 0.79 1.68 2.27; O 0.96 1.84 -2.42; O -1.05 -2.23 2.08; O 1.82 -2.58 -1.39; O -0.28 3.44 -0.38", "its_own_atoms'_wavenumbers_cm⁻¹": [804, 574, 503, 449, 268, 253], "highest_filled_Kohn–Sham_level,_where_it's_over_the_valence_edge_and_lies_at_the_defect,_from_the_conduction_edge_eV": {"r²SCAN": -0.96, "HSE06": -1.92, "DD-PBE0": -2.85, "HISS": -2.75, "HSE06, relaxed": -1.88}, "formation_energy_eV": {"r²SCAN": 5.72, "HSE06": 5.86, "DD-PBE0": 6.3, "HISS": 6.46, "HSE06, relaxed": 5.89}, "of_which_the_images'_correction_in_r²SCAN_eV": 0.09, "to_add_for_a_free_energy_eV": {"against": "1 bar of N₂ and 0.2 bar of O₂"}}, {"charge": "0", "starting_structures": "7, of which 1 shared their charge with a band, or had no bond to hold it", "its_anions": [{"atom": "N", "its_metals_(and_how_many_O_each_has)": "Ga at 1.99 Å (5 O), In at 2.12 Å (3 O), In at 2.18 Å (4 O), In at 2.52 Å (5 O)", "Bader_charge_e": -1.2, "spin": 0.68}], "atoms_with_at_least_0.1_of_the_hole's_spin": [{"atom": "N", "its_metals_(and_how_many_O_each_has)": "Ga at 1.99 Å (5 O), In at 2.12 Å (3 O), In at 2.18 Å (4 O), In at 2.52 Å (5 O)", "Bader_charge_e": -1.2, "spin": 0.68, "is_the_defect's_own_atom": true}], "from_the_chosen_site_Å": 0.15, "film's_change": {"furthest_move": "In by 0.12 Å"}, "atoms_within_3.5_Å_xyz": "N 0.00 0.00 0.00; Ga 0.41 1.93 0.27; In 0.19 -0.57 -2.04; In 0.95 -0.81 1.79; In -2.19 0.05 1.25; O 1.40 1.26 2.06; O -0.66 2.42 -1.24; O -1.40 2.01 1.37; O 2.08 -1.20 -1.56; O -0.96 -0.94 2.60; O 2.17 1.85 -0.80; O -3.08 0.49 -0.62; O -1.25 -1.94 -2.43; Ga -2.45 2.05 -1.34; O 1.97 -2.63 1.15", "formation_energy_eV": {"r²SCAN": 5.04, "HSE06": 5.12, "DD-PBE0": 5.14, "HISS": 5.25, "HSE06, relaxed": 5.11}}, {"charge": "−1", "starting_structures": "20", "it_is": "a nitride ion", "its_anions": [{"atom": "N", "its_metals_(and_how_many_O_each_has)": "Ga at 1.96 Å (5 O), In at 2.08 Å (3 O), In at 2.12 Å (4 O), In at 2.22 Å (5 O)", "Bader_charge_e": -1.54}], "from_the_chosen_site_Å": 0.03, "film's_change": {"furthest_move": "O by 0.18 Å"}, "atoms_within_3.5_Å_xyz": "N 0.00 0.00 0.00; Ga 0.48 1.90 0.19; In 0.35 -0.53 -1.99; In 1.05 -0.79 1.66; In -1.95 0.07 1.05; O -1.30 2.11 1.26; O -0.56 2.43 -1.34; O 1.55 1.29 2.01; O -0.80 -0.88 2.61; O 2.30 1.84 -0.91; O 2.28 -1.22 -1.80; O -3.10 0.60 -0.71; O -1.09 -1.90 -2.53; Ga -2.35 2.08 -1.44", "its_own_atoms'_wavenumbers_cm⁻¹": [694, 546, 475], "highest_filled_Kohn–Sham_level,_where_it's_over_the_valence_edge_and_lies_at_the_defect,_from_the_conduction_edge_eV": {"r²SCAN": -0.99, "HSE06": -1.86, "DD-PBE0": -2.77, "HISS": -2.63, "HSE06, relaxed": -1.88}, "formation_energy_eV": {"r²SCAN": 4.19, "HSE06": 3.96, "DD-PBE0": 3.59, "HISS": 3.82, "HSE06, relaxed": 3.92}, "of_which_the_images'_correction_in_r²SCAN_eV": 0.12, "to_add_for_a_free_energy_eV": {"against": "1 bar of N₂ and 0.2 bar of O₂", "100 °C": -0.05}}], "between_the_charges'_forms_in_r²SCAN_Å": {"+1 and 0": 3.1, "+1 and −1": 3.1, "0 and −1": 0.2}, "levels_from_the_conduction_edge_eV": {"(+1/−1)": {"r²SCAN": -0.77, "HSE06": -0.95, "DD-PBE0": -1.35, "HISS": -1.32, "HSE06, relaxed": -0.99}, "(+1/0)": {"r²SCAN": -0.68, "HSE06": -0.74, "DD-PBE0": -1.16, "HISS": -1.21, "HSE06, relaxed": -0.78}, "(0/−1)": {"r²SCAN": -0.85, "HSE06": -1.16, "DD-PBE0": -1.55, "HISS": -1.42, "HSE06, relaxed": -1.19}}, "those_levels_over_the_valence_edge_eV": {"(+1/−1)": {"r²SCAN": 0.78, "HSE06": 1.7, "DD-PBE0": 2.24, "HISS": 2.23, "HSE06, relaxed": 1.75}, "(+1/0)": {"r²SCAN": 0.86, "HSE06": 1.91, "DD-PBE0": 2.44, "HISS": 2.34, "HSE06, relaxed": 1.95}, "(0/−1)": {"r²SCAN": 0.69, "HSE06": 1.49, "DD-PBE0": 2.05, "HISS": 2.13, "HSE06, relaxed": 1.54}}, "correlation_energy_U,_the_second_electron's_level_less_the_first's_eV": {"r²SCAN": -0.16, "HSE06": -0.42, "DD-PBE0": -0.39, "HISS": -0.21, "HSE06, relaxed": -0.41}, "stablest_of_these_charges_at_the_conduction_edge,_before_any_hop": {"r²SCAN": "−1", "HSE06": "−1", "DD-PBE0": "−1", "HISS": "−1", "HSE06, relaxed": "−1"}, "those_methods_agree_on_it": true, "formation_energy_of_this_site's_bare_vacancy,_before_any_settling_elsewhere,_by_charge_eV": {"+2": {"r²SCAN": 2.81, "HSE06": 3.03, "DD-PBE0": 3.88, "HISS": 4.03, "HSE06, relaxed": 3.09}, "0": {"r²SCAN": 3.84, "HSE06": 3.67, "DD-PBE0": 3.77, "HISS": 4.25, "HSE06, relaxed": 3.65}}, "energy_of_filling_it_from_½N₂,_with_electrons_at_the_conduction_edge_eV": {"from charge 0 to −1": {"r²SCAN": 0.35, "HSE06": 0.29, "DD-PBE0": -0.18, "HISS": -0.42, "HSE06, relaxed": 0.27}, "from charge +2 to −1": {"r²SCAN": 1.38, "HSE06": 0.93, "DD-PBE0": -0.29, "HISS": -0.2, "HSE06, relaxed": 0.83}}, "notes": ["At charge +1, the film doesn't go back once the defect is undone, but in r²SCAN stays 0.20 eV over where it began."], "note_on_the_runs": "A run of rough relaxations has up to four, with the time of all and the steps of the longest.", "run_times": ["rough r²SCAN relaxations of a search, in our DFT code, 32 runs (168 atoms): 55 to 1,652 s each on 4 vCPUs (AMD EPYC, Intel Xeon).", "relaxations with a learned potential, and not DFT, 2 runs (168 atoms): 6 s each on one shared H100.", "r²SCAN relaxation and single point, in our DFT code, 4 runs (168 atoms): 331 to 483 s each on 8 vCPUs (AMD EPYC, Intel Xeon).", "single points in HSE06, DD-PBE0, HISS, with the search for lower states, in our DFT code, 3 runs (168 atoms): 41 to 116 s each on one H100.", "HSE06 relaxation and single point, in our DFT code, 3 runs (168 atoms): 23 to 49 s each on one H100.", "r²SCAN force constants by finite differences, in our DFT code, 3 runs (168 atoms): 260 to 671 s each on 8 vCPUs (AMD EPYC, Intel Xeon).", "the molecule N₂ in each method, with its modes, in our DFT code (2 atoms): 578 s on 8 vCPUs (Intel Xeon).", "the molecule O₂ in each method, in our DFT code (2 atoms): 231 s on 8 vCPUs (AMD EPYC).", "r²SCAN relaxation and single point, in our DFT code (168 atoms): 13 s on one H200.", "single points in HSE06, DD-PBE0, HISS, with the search for lower states, in our DFT code (168 atoms): 51 s on one H200.", "HSE06 relaxation and single point, in our DFT code (168 atoms): 25 s on one H200.", "single points in r²SCAN, HSE06, DD-PBE0, HISS, with the search for lower states, in our DFT code (168 atoms): 118 s on one H200.", "single points in HSE06, with the search for lower states, in our DFT code (168 atoms): 38 s on one H200."]}